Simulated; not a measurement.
{"fragment": "NO", "formula": "NO", "covered_by": "(MeCp)*, 3 in the cell, or 1.9 a nm²", "abbreviations": {"MeCp": "methylcyclopentadienyl, C6H7"}, "face": "Ir(111)", "about": "Part of a network of reactions for the thermal atomic layer deposition of Ir on itself. The slab was cut from the crystal at rev-vdW-DF2's lattice (a = 3.859 Å), and is 11.1 Å thick, with its lowest 67% of atoms held. In rev-vdW-DF2's tests of this slab with Cl, CO and an adatom, a finer k-mesh than the energies' moved an energy of adsorption by up to 0.02 eV (1.0%), a wider cell (where the site was the same) by 0.05 eV (2.3%), and more held layers by 0.06 eV (2.9%), where the percentages are of those energies' mean size.", "method": "Plane-wave PAW DFT in our DFT code. rev-vdW-DF2 made the structures and vibrations, from starts that learned potentials proposed, and r²SCAN+rVV10, optB88-vdW and RPBE are single points on those structures. optB88-vdW is close kin to rev-vdW-DF2, so their agreement shows little. RPBE has no dispersion, so it binds large fragments too weakly, to the slab and to each other. A star marks what is adsorbed. Energies are electronic, with no zero-point energy unless they say so. PET-MAD ran with D3 dispersion. The slab is Ir150, with its lowest 100 atoms held, in a cell of 1.61 nm² by 27.5 Å, with a dipole correction. Its k-mesh is 2×2 shifted for structures and 3×3 shifted for energies, which are extrapolated from a Gaussian smearing of 0.2 eV. Each energy had a search for lower electronic states. rev-vdW-DF2's also tested for a magnet, and the other methods have spin only where it found one. In a bond or a structure the slab's atoms are marked (s) and the layer's (l), and z is from the slab's highest atom under the layer alone. Atoms count as bonded within 1.22 times the sum of their covalent radii plus 0.1 Å, and hollows of different stacking aren't told apart. Wavenumbers are with the slab held still, so by the reduced mass the stretch of a bond to one of its atoms is too low, by up to about half where that atom is much the lighter. The layer is held still too, so the stretch of a heavy atom's bond to one of its light atoms can be several times too low. The layer's copies are spectators, and whatever the equation names is added to them. Every structure has that same count, which stay whole on the slab but are arranged anew, and its energy is taken against the layer alone, as its own search arranged it, which needn't be the lowest way. What is added can squeeze the spectators into the rest of a small cell, which can cost more than on a wide face at this coverage. Only a metal atom that is added, bare or in a complex, may bond to spectators, and not if one of its ligands is their like. Any other bond to one counts as another species, and so as another step. Whether such a layer would form, or last at a process's temperature, isn't tested here.", "the_layer_alone_in_rev-vdW-DF2": {"copies_by_their_bonds": {"C to 1 Ir (×5)": 3}}, "known_errors": ["Against 9 binding energies of H, O and small molecules on Ru, Rh and Ir, derived from measurements, the mean absolute error was 0.33 eV (29% of the mean size) in rev-vdW-DF2, 0.49 (43%) in r²SCAN+rVV10, 0.33 (29%) in optB88-vdW and 0.29 (25%) in RPBE. In rev-vdW-DF2, all of them were too strong. RPBE's error is mostly that of NH₃ and two alkanes, which it binds too weakly or not at all. In rev-vdW-DF2, 7 differences between them of over 0.2 eV (0.61 on average) were 25% off, and 100% had the right sign. So rev-vdW-DF2 missed our pass mark (0.2 eV and 25%, with differences under 50% off and 85% right in sign). Trends between faces are barely tested. No measured case had a halogen, a precursor or a large ligand, or was on Mo or a compound.", "That check is of clean faces. Among spectators only two values were checked, water's binding among O on Ru and CO's barrier to burning among O on Rh (with 0.44 of a layer, against the measured 0.5), and the mean absolute error was 0.18 eV (20% of the mean size) in rev-vdW-DF2, 0.33 (37%) in r²SCAN+rVV10, 0.18 (21%) in optB88-vdW and 0.27 (30%) in RPBE. These are too few for a pass.", "A lower arrangement may exist. A fragment that is no step's reactant has seldom had such a start.", "Of 161 random states and tops on covered faces, a search twice as long from another seed found one lower by over 0.1 eV for 29 (18%), by 1.12 eV at most, and only a higher one for 25. It found one for 1 of the 2 that had none.", "In 14 random cases with no spin in the narrower cells, VASP's r²SCAN+rVV10 gave the saddles' heights over their two ends within 0.008 eV of this program's on average (1.0% of their mean size), and 0.04 eV at worst."], "search": "The learned potential PET-MAD relaxed 56 starts, and then 32 changes to the lowest. Another learned potential relaxed the lowest again. DFT relaxed 4 of the proposed structures.", "reaction": "NO(g) → NO*", "its_energy_eV": {"covered": {"rev-vdW-DF2": -2.32, "r²SCAN+rVV10": -2.34, "optB88-vdW": -2.24, "RPBE": -1.52, "range": "0.82 eV, 39% of their mean size (0.10 eV without RPBE)", "signs": "agree"}, "clean": {"rev-vdW-DF2": -2.24, "r²SCAN+rVV10": -2.26, "optB88-vdW": -2.15, "RPBE": -1.55}}, "rise_from_the_clean_face_eV": {"rev-vdW-DF2": -0.08, "r²SCAN+rVV10": -0.08, "optB88-vdW": -0.1, "RPBE": 0.03, "range": "0.13 eV, of values near zero (0.02 eV without RPBE)", "signs": "too near zero to tell"}, "in_rev-vdW-DF2": {"bonded": "N to 3 Ir", "bonded_on_the_clean_face": "N to 3 Ir", "bonds_to_the_slab_Å": {"N1–Ir(s)": [2.06, 2.07, 2.08]}, "own_bonds_Å": {"N1–O2": 1.24}, "bader_charge_e": -0.66, "bader_charges_e": {"N1": -0.19, "O2": -0.47}, "work_function_eV": {"the_layer_alone": 4.01, "with_it": 4.18}, "wavenumbers_cm-1": "160 161 343 418 421 1359", "to_the_nearest_spectators_Å": ["O2–H(l) 2.77", "O2–H(l) 2.77", "O2–H(l) 2.99"], "structure_Å": "N1 0.00 0.00 1.17; O2 0.01 -0.02 2.41; Ir(s) -1.37 -0.79 -0.17; Ir(s) 1.37 -0.80 -0.15; Ir(s) -0.04 1.61 -0.14; H(l) -2.67 -0.73 2.41; H(l) 1.61 2.24 2.46; H(l) 1.58 -2.57 2.48"}, "notes": ["Some of the clean face's values are from a cell of another width."], "run_times": ["a search for a fragment's layers with the learned potential PET-MAD (241 atoms): 2,875 s on 16 vCPUs (AMD EPYC).", "anneals by molecular dynamics, and relaxations with a learned potential, and not DFT (189 atoms): 151 s on one shared H100.", "relaxations with a learned potential, and not DFT, 2 runs (189 to 191 atoms): 1 to 2 s each on one shared H100.", "rev-vdW-DF2 relaxation of a slab in our DFT code, 9 runs (189 to 191 atoms): 233 to 504 s each on 16 vCPUs (AMD EPYC).", "a run of our DFT code that needed more memory, 3 runs (189 to 191 atoms): 253 to 480 s each on 16 vCPUs (AMD EPYC).", "rev-vdW-DF2 single point on a slab in our DFT code, with a search for lower electronic states, 3 runs (189 to 191 atoms): 839 to 973 s each on 32 vCPUs (AMD EPYC).", "a search for a fragment's poses with the learned potential PET-MAD (152 atoms): 280 s on 16 vCPUs (AMD EPYC).", "a search for a fragment's poses among spectators with the learned potential PET-MAD (191 atoms): 680 s on 16 vCPUs (AMD EPYC).", "r²SCAN+rVV10 single point on a slab in our DFT code, with a search for lower electronic states, 2 runs (189 to 191 atoms): 792 to 832 s each on 16 vCPUs (AMD EPYC).", "optB88-vdW single point on a slab in our DFT code, with a search for lower electronic states, 2 runs (189 to 191 atoms): 238 to 314 s each on 16 vCPUs (AMD EPYC).", "RPBE single point on a slab in our DFT code, with a search for lower electronic states, 2 runs (189 to 191 atoms): 256 to 283 s each on 16 vCPUs (AMD EPYC).", "rev-vdW-DF2 single point on a slab in our DFT code, with a search for lower electronic states (189 atoms): 169 s on 16 vCPUs (AMD EPYC).", "rev-vdW-DF2 force constants of an adsorbate by finite differences in our DFT code (191 atoms): 971 s on 16 vCPUs (AMD EPYC)."]}